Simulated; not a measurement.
{"formula": "TlUSe3", "space_group": "C2/m", "property": "electric field gradients and quadrupole couplings", "method": {"name": "r²SCAN+rVV10", "program": "dft", "known_error": "In our tests on 74 crystals, none a known magnet or with a U, 83 quadrupole couplings lay typically 10% from the measured ones, but small ones can be far off, and in four salts with nearly degenerate d orbitals Fe's Mössbauer splittings were mostly 1.6 to 3 times too large."}, "notes": ["The gradients are for atoms at rest. Vzz is the tensor's principal value of largest size. A site's number counts its element's sites in the structure's order.", "Spin–orbit coupling is left out, which can move the gradients at and beside Tl and U. In our tests it moved some heavy elements' by next to nothing, and Bi's in Bi₂Se₃ by over half.", "We haven't compared a gradient at Tl with measurement, so the known error doesn't cover it.", "The gradients are those of the magnetic state, whose order, uneven filling of the orbitals or slight distortion can give a site a gradient or an asymmetry that the structure's symmetry forbids. Where it makes a site's atoms differ, the largest is given.", "The remaining notes are on the crystal's structure and ground state.", "A partly filled 5f shell has several states in r²SCAN, and a calculation can end in one that is up to 0.1 eV per atom above the lowest, with another gap and another ranking of the magnetic orders.", "The ground state's moments on uranium are the spins alone, without the orbital moments that spin–orbit coupling brings. The real moments on uranium, and their order, may be quite different, or they may vanish.", "r²SCAN puts the filled 5f levels of uranium too high and the empty ones too low, so the real gap may be much wider than r²SCAN's.", "The ground state's band edges weren't searched for again with spin–orbit coupling, so its gap with that may be too wide. The ground state's two gaps alone don't show whether spin–orbit coupling has inverted the bands.", "With spin–orbit coupling a gap in r²SCAN+rVV10 is usually too narrow, unless the bands are inverted, so it needn't be nearer the real one than the gap without.", "r²SCAN+rVV10 can choose the wrong magnetic order, or give one to a crystal that really has none."], "caution": "Some of these results are doubtful; see the notes after them.", "structure": {"cell": {"a": 13.067, "b": 5.562, "c": 8.733, "beta": 102.12}, "sites": [["Tl", "4i", 0.1117, 0, 0.4134], ["U", "4i", 0.3684, 0, 0.0935], ["Se", "4i", 0.1553, 0, 0.9379], ["Se", "4i", 0.3385, 0, 0.3796], ["Se", "4i", 0.4205, 0, 0.8049]], "relaxed_in": "r²SCAN+rVV10", "starting_structure": "a calculated one from the Alexandria database"}, "values": {"sites": {"Tl": {"Vzz_1e21_V_per_m2": 11.5, "asymmetry": 0.67}, "U": {"Vzz_1e21_V_per_m2": null}, "Se1": {"Vzz_1e21_V_per_m2": -4.55, "asymmetry": 0.31, "Vzz_axis": "at 89° to its shortest bond (to U)"}, "Se2": {"Vzz_1e21_V_per_m2": -5.63, "asymmetry": 0.17, "Vzz_axis": "at 13° to its shortest bond (to U)"}, "Se3": {"Vzz_1e21_V_per_m2": -4.57, "asymmetry": 0.49, "Vzz_axis": "towards a neighbouring U"}}}, "ground_state": {"method": "r²SCAN+rVV10", "program": "dft", "energy_above_hull_meV_per_atom": 121, "magnetic_order": "antiferromagnetic"}, "notes_on_the_results": {"notes": ["In 10²¹ V/m², Vzz comes out as +20.7 (asymmetry 0.89) at U. That isn't given as a value, since the f shell may be partly filled, and this calculation can't be relied on for which of its orbitals are filled.", "By Löwdin's projections, Se1's p orbital along the axis of Vzz holds 1.55 electrons, and the two across it 1.43 each on average; Se2's p orbital along the axis of Vzz holds 1.43 electrons, and the two across it 1.47 each on average; Se3's p orbital along the axis of Vzz holds 1.45 electrons, and the two across it 1.43 each on average. These counts move charge from anions to cations, so they compare only between sites with like neighbours, and to about 0.03 electron. In our tests an imbalance of under 0.2 electron followed the gradient poorly.", "Where the asymmetry is near 1, Vzz's sign and axis say little."]}, "run_times": {"this_property": ["r²SCAN+rVV10 single point with electric field gradients (20 atoms, 180 k-points, spin-polarised): 59 s on 16 vCPUs (AMD EPYC).", "r²SCAN+rVV10 single point (20 atoms, 180 k-points, spin-polarised): 3.7 min on 16 vCPUs (Intel Xeon).", "Together these used 75 vCPU-minutes."]}}